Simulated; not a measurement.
{"formula": "Sc2Ni3Si5", "space_group": "Cmc2_1", "property": "optical response and colour of a metal", "method": {"name": "r²SCAN", "program": "dft", "known_error": "In our tests on 21 metals, its reflectance near 633 nm missed the measured one by 4 percentage points in the median, but by 19 to 28 in copper, TiN and AuAl₂, and in an earlier test by 38 in VN."}, "notes": ["The spectrum is that of independent particles, without local fields or spin–orbit coupling. The free electrons' damping isn't calculated, but taken as 0.1 eV. The transitions between bands are smeared by 0.1 eV, and their lifetimes, which would smooth peaks and dips, are left out.", "A reflectance is a flat surface's at normal incidence, and the colour is that of its mirror reflection in daylight. They and ε are means over polarisations. The film is free-standing and has that mean ε, and the sunlight is AM1.5G. The sphere is far smaller than the wavelength, and a value for a range is a mean over photon energy. The dip is the lowest clear local minimum from 390 to 750 nm, and its place is only rough.", "The lowest plasmon is taken as the first energy at which ε₁ rises through zero with an ε₂ under 2, or under 5 if that zero is sharp. The strongest peak of energy loss can lie far higher. Over 8 eV ε₁ often grazes zero, so the plasmon can be many eV wide, and another zero could have counted. Its energy hasn't been tested against measurement."], "values": {"unscreened_plasma_energy_of_free_electrons_eV": 1.98, "least_unscreened_plasma_energy_over_polarisations_eV": 0.85, "polarisation_of_plasmon_and_onset": "along c", "lowest_plasmon_eV": 18.55, "interband_onset_eV": null, "reflectance_percent": {"450 nm": 55, "550 nm": 54, "633 nm": 52, "650 nm": 52}, "permittivity_at_633_nm": {"ε1": 12, "ε2": 25}, "dip_in_reflectance": {"wavelength_nm": 680, "reflectance_percent": 52}, "interband_ε2": {"0.5 eV": 49, "0.75 eV": 39, "1 eV": 29, "1.25 eV": 24, "1.5 eV": 24, "2 eV": 25, "3 eV": 18, "5 eV": 12}, "colour_CIELAB": {"L*": 78, "a*": -1, "b*": -1, "C*": 1}, "sunlight_absorbed_by_an_opaque_piece_percent": 46, "daylight_through_a_10_nm_film_percent": 17, "width_of_hyperbolic_range_eV": 0.0, "absorption_of_a_small_sphere_in_water_um2_per_um3": {"400 to 700 nm": 10, "700 to 1350 nm": 4.0}, "mean_interband_ε2_from_800_to_2500_nm": 32}, "structure": {"cell": {"a": 3.862, "b": 22.461, "c": 6.307}, "sites": [["Sc", "4a", 0, 0.0227, 0], ["Sc", "4a", 0, 0.3263, 0.0092], ["Ni", "4a", 0, 0.1078, 0.263], ["Ni", "4a", 0, 0.2773, 0.4706], ["Ni", "4a", 0, 0.4467, 0.2237], ["Si", "4a", 0, 0.0957, 0.6289], ["Si", "4a", 0, 0.2051, 0.185], ["Si", "4a", 0, 0.2158, 0.7747], ["Si", "4a", 0, 0.3812, 0.5235], ["Si", "4a", 0, 0.4491, 0.8408]], "relaxed_in": "r²SCAN", "starting_structure": "a calculated one from the Alexandria database"}, "ground_state": {"method": "r²SCAN", "program": "dft", "energy_above_hull_meV_per_atom": 67, "magnetic_order": "none"}, "notes_on_the_results": {"notes": ["The free electrons' plasma energy is 1.98 eV (2.3 along a, 0.8 along b and 2.4 along c). The plasmon is given for light polarised along c, where the crystal conducts best. That polarisation's ε₁ first rises through zero at 0.28 eV, but with an ε₂ of 65 that is too damped to count as a plasmon. The lowest zero that is sharp, or has little loss, is the plasmon at 18.55 eV.", "For light polarised along c, the ε₂ of the transitions between bands is already over 1 at 0.3 eV, the lowest energy that is looked at, so no onset is given. A clear window, in which it stays under 1 just above the plasmon, is looked for only where the plasmon lies under 5 eV.", "At 633 nm, depending on the polarisation, it reflects 48% along a, 55% along b and 54% along c, a contrast of 7 points.", "The absorption of a small sphere of it in water has no strong, clear peak between 0.5 and 5 eV, but rises to 42 μm² per μm³ by 5 eV. The sphere's plasmon needs ε₁ near −3.5 and a small ε₂.", "From 2.54 eV to 3.97 eV, ε₁ is negative for one polarisation and positive for another, and that is the widest of several such stretches. But to count as hyperbolic it has to be larger in size than ε₂ in both, and no such range is 0.05 eV wide. Within that stretch it comes nearest at 2.76 eV, where ε is 5.4 + 22i along a, −1.9 + 21i along b and −3.7 + 20i along c.", "The remaining notes are on the crystal's structure and ground state.", "The crystal lies 67 meV per atom above another structure of this formula, one built by analogy with a form of Sc₂Co₃Si₅, in space group Ibam."]}, "run_times": {"this_property": ["r²SCAN single point with independent-particle optics (20 atoms, 288 k-points, 233 bands, k·p interpolation between the k-points): 1.7 min on 16 vCPUs (Intel Xeon)."]}}